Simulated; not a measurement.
{"material": "Ti(0001) on MoN(10−10) (δ-MoN structure)", "family": "metal films on ceramics with which they would react", "design": {"metal": "Ti(0001)", "substrate": "MoN(10-10)"}, "interface": "Ti(0001) on MoN(10−10) (δ-MoN structure)", "metal_structure": "hcp", "model": "A clean film on a clean face, at 0 K. It is strained to a common cell with at least six of its atoms to a layer, and never to a smaller one or a multiple of that, even where the two lattices match, so it usually meets the face at many different sites. The work of adhesion is the work to part them, or twice the metal's surface energy if that is less. The contact angle follows from it by the Young–Dupré equation.", "method": "r²SCAN+rVV10 with PAW at 450 eV, in the DFT code. The learned potential PET-MAD searched for the face's reconstruction and the film's placing, and DFT relaxed the lowest that it found, with the ceramic's lower half held and the film's outer layers rigid. There is no dipole correction. Each material's crystal and surface energy, and an insulator's band edges, were calculated once beforehand, and aren't among this design's timed runs.", "check_against_measurements": {"summary": "This method failed its check. On 45 pairs that would react, changes in the work of adhesion were 1.3 J/m² from those of liquid drops, mostly read at second hand, where 0.45 was allowed and predicting none gives 0.94. Under half of the large changes had the right sign. The drops' works were divided by 0.78, for temperature. A real drop lies on the products of its reaction, while this film lies on the unreacted crystal. The angle was not scored, and the height and any barrier are unchecked.", "properties": {}}, "caution": "Some of these results are doubtful; see the notes after them.", "work_of_adhesion_J_per_m2": 4.81, "work_to_part_J_per_m2": 4.98, "work_to_part_before_sides_relax_J_per_m2": 6.45, "work_to_part_by_PET_MAD_J_per_m2": 4.42, "given_back_as_sides_relax_J_per_m2": {"film": 0.19, "ceramic": 1.28}, "contact_angle_degrees": 0, "metal_surface_energy_J_per_m2": 2.4, "ceramic_surface_energy_mean_of_both_faces_J_per_m2": 2.47, "first_layer_above_highest_ceramic_atom_angstrom": 1.0, "first_layer_to_nearest_ceramic_atom": {"Ti–N": {"least_angstrom": 1.88, "mean_angstrom": 2.13, "film_atoms": 13, "film_atoms_near_the_least": 11, "near_means_within_angstrom": 0.35}, "Ti–Mo": {"least_angstrom": 2.6, "mean_angstrom": 2.78, "film_atoms": 13, "film_atoms_near_the_least": 11, "near_means_within_angstrom": 0.35}}, "in_the_top_angstrom_of_a_cell_of_the_bare_face": "3 N and 4 Mo", "area_angstrom2": 96.7, "film_principal_strains": [0.0538, -0.0496], "angle_as_laid_between_film_shortest_in_plane_bond_and_face_shortest_repeat_degrees": 8.3, "k_mesh": [3, 2, 1], "crystals": ["MoN is indexed in P63mc, with a = 5.723 Å, c = 5.630 Å, as DFT relaxed it. It started from the Crystallography Open Database's entry 1532798, which PET-MAD relaxed first."], "structure_relaxed_by_PET_MAD": {"cell_angstrom": [[-5.723, 5.63, 0.0], [-5.723, -11.26, 0.0], [0.0, 0.0, 28.517]], "elements": ["N", "N", "N", "N", "N", "N", "Mo", "Mo", "Mo", "Mo", "Mo", "Mo", "Mo", "Mo", "Mo", "Mo", "Mo", "Mo", "N", "N", "N", "N", "N", "N", "N", "N", "N", "N", "N", "N", "Mo", "Mo", "Mo", "Mo", "Mo", "Mo", "Mo", "Mo", "Mo", "Mo", "Mo", "Mo", "N", "N", "N", "N", "N", "N", "N", "N", "N", "N", "N", "N", "Mo", "Mo", "Mo", "Mo", "Mo", "Mo", "Mo", "Mo", "Mo", "Mo", "Mo", "Mo", "N", "N", "N", "N", "N", "N", "N", "N", "N", "N", "N", "N", "Mo", "Mo", "Mo", "Mo", "Mo", "Mo", "Mo", "Mo", "Mo", "Mo", "Mo", "Mo", "N", "N", "N", "N", "N", "N", "Ti", "Ti", "Ti", "Ti", "Ti", "Ti", "Ti", "Ti", "Ti", "Ti", "Ti", "Ti", "Ti", "Ti", "Ti", "Ti", "Ti", "Ti", "Ti", "Ti", "Ti", "Ti", "Ti", "Ti", "Ti", "Ti", "Ti", "Ti", "Ti", "Ti", "Ti", "Ti", "Ti", "Ti", "Ti", "Ti", "Ti", "Ti", "Ti", "Ti", "Ti", "Ti", "Ti", "Ti", "Ti", "Ti", "Ti", "Ti", "Ti", "Ti", "Ti", "Ti"], "positions_angstrom": [[-4.288, -7.074, 5.59], [-4.288, 4.186, 5.59], [-4.288, -1.444, 5.59], [-7.148, -1.434, 5.5], [-7.148, -7.064, 5.5], [-1.424, -1.434, 5.5], [-8.536, -2.805, 6.243], [-8.536, -8.435, 6.243], [-2.812, -2.805, 6.243], [-5.752, -0.058, 6.238], [-5.752, -5.687, 6.238], [-5.752, 5.572, 6.238], [-5.762, -2.807, 6.262], [-5.762, -8.437, 6.262], [-5.762, 2.823, 6.262], [-8.539, -5.682, 6.24], [-2.816, -0.052, 6.24], [-8.539, -0.052, 6.24], [-7.145, -4.247, 5.604], [-1.422, 1.383, 5.604], [-7.145, 1.383, 5.604], [-10.011, -4.239, 6.772], [-4.288, 1.391, 6.772], [-4.288, -4.239, 6.772], [-5.728, -1.382, 7.83], [-5.728, -7.012, 7.83], [-5.728, 4.248, 7.83], [-8.572, -1.468, 7.829], [-8.572, -7.098, 7.829], [-2.849, -1.468, 7.829], [-9.959, -5.621, 8.526], [-4.236, 0.009, 8.526], [-4.236, -5.621, 8.526], [-7.216, -5.609, 8.553], [-1.493, 0.021, 8.553], [-7.216, 0.021, 8.553], [-4.334, -8.477, 8.55], [-4.334, 2.782, 8.55], [-4.334, -2.847, 8.55], [-7.099, -2.838, 8.59], [-7.099, -8.467, 8.59], [-7.099, 2.792, 8.59], [-5.723, -4.354, 9.42], [-5.723, -9.984, 9.42], [-5.723, 1.276, 9.42], [-8.585, -4.176, 9.421], [-2.862, 1.454, 9.421], [-2.862, -4.176, 9.421], [-7.148, -1.348, 10.284], [-7.14, -7.003, 10.273], [-1.41, -1.369, 10.27], [-4.292, -7.107, 10.249], [-9.987, -7.119, 10.246], [-4.282, -1.486, 10.253], [-5.808, -2.824, 11.101], [-5.821, -8.483, 11.061], [-5.78, 2.783, 11.077], [-8.689, 0.01, 11.13], [-8.64, -5.65, 11.124], [-2.953, -0.021, 11.147], [-8.485, -2.813, 11.166], [-8.473, -8.478, 11.174], [-2.74, -2.82, 11.135], [-5.612, 5.546, 11.112], [-5.612, -0.079, 11.169], [-5.618, -5.692, 11.133], [-10.027, -4.185, 11.892], [-4.284, 1.444, 11.961], [-4.321, -4.156, 11.925], [-7.129, -4.269, 11.983], [-7.13, -9.962, 11.937], [-7.114, 1.326, 11.91], [-8.592, -1.353, 12.737], [-8.517, -7.06, 12.743], [-2.883, -1.415, 12.742], [-5.799, -1.359, 14.504], [-5.712, -7.087, 14.556], [-5.627, 4.227, 14.341], [-7.037, -5.731, 13.52], [-1.348, -0.1, 13.559], [-7.134, 0.005, 13.569], [-10.003, -5.675, 13.405], [-4.339, -0.025, 13.607], [-4.306, -5.604, 13.532], [-7.184, -2.79, 13.541], [-7.075, -8.467, 13.57], [-7.112, 2.861, 13.49], [-4.339, -8.426, 13.41], [-4.277, 2.871, 13.538], [-4.389, -2.704, 13.559], [-8.814, -2.753, 15.041], [-2.77, 1.312, 14.368], [-2.879, -4.14, 14.082], [-5.856, -4.217, 14.61], [-5.574, -9.966, 14.526], [-5.71, 1.513, 14.574], [-8.356, -1.282, 16.135], [-5.578, -2.733, 16.086], [-8.658, 1.616, 15.959], [-10.633, -2.969, 16.015], [-7.892, -4.314, 15.735], [-11.056, -0.009, 16.089], [-10.31, -6.015, 15.982], [-7.53, -7.248, 16.04], [-12.079, -8.027, 16.046], [-9.634, -9.36, 15.979], [-12.801, -4.623, 16.015], [-11.66, -11.116, 16.091], [-8.979, -12.385, 16.03], [-10.111, -1.405, 18.368], [-7.426, -2.734, 18.311], [-10.473, 1.574, 18.399], [-12.35, -3.085, 18.294], [-9.674, -4.438, 18.306], [-7.083, -5.674, 18.283], [-11.909, -6.14, 18.273], [-9.322, -7.489, 18.257], [-14.019, -7.942, 18.36], [-11.39, -9.258, 18.443], [-8.804, -10.533, 18.299], [-7.822, 0.318, 18.391], [-10.91, -12.316, 18.393], [-8.324, -1.403, 20.704], [-5.682, -2.702, 20.704], [-8.764, 1.628, 20.704], [-10.525, -3.135, 20.704], [-7.884, -4.434, 20.704], [-10.966, -0.104, 20.704], [-10.085, -6.167, 20.704], [-7.444, -7.466, 20.704], [-12.286, -7.899, 20.704], [-9.645, -9.198, 20.704], [-12.727, -4.868, 20.704], [-11.846, -10.93, 20.704], [-9.205, -12.23, 20.704], [-9.938, -1.547, 23.017], [-7.297, -2.846, 23.017], [-10.379, 1.484, 23.017], [-12.14, -3.28, 23.017], [-9.498, -4.579, 23.017], [-6.857, -5.878, 23.017], [-11.7, -6.311, 23.017], [-9.058, -7.61, 23.017], [-13.901, -8.043, 23.017], [-11.259, -9.342, 23.017], [-8.618, -10.642, 23.017], [-7.737, 0.185, 23.017], [-10.819, -12.374, 23.017]]}, "structure_relaxed_by_DFT": {"cell_angstrom": [[-5.723, 5.63, 0.0], [-5.723, -11.26, 0.0], [0.0, 0.0, 28.517]], "elements": ["N", "N", "N", "N", "N", "N", "Mo", "Mo", "Mo", "Mo", "Mo", "Mo", "Mo", "Mo", "Mo", "Mo", "Mo", "Mo", "N", "N", "N", "N", "N", "N", "N", "N", "N", "N", "N", "N", "Mo", "Mo", "Mo", "Mo", "Mo", "Mo", "Mo", "Mo", "Mo", "Mo", "Mo", "Mo", "N", "N", "N", "N", "N", "N", "N", "N", "N", "N", "N", "N", "Mo", "Mo", "Mo", "Mo", "Mo", "Mo", "Mo", "Mo", "Mo", "Mo", "Mo", "Mo", "N", "N", "N", "N", "N", "N", "N", "N", "N", "N", "N", "N", "Mo", "Mo", "Mo", "Mo", "Mo", "Mo", "Mo", "Mo", "Mo", "Mo", "Mo", "Mo", "N", "N", "N", "N", "N", "N", "Ti", "Ti", "Ti", "Ti", "Ti", "Ti", "Ti", "Ti", "Ti", "Ti", "Ti", "Ti", "Ti", "Ti", "Ti", "Ti", "Ti", "Ti", "Ti", "Ti", "Ti", "Ti", "Ti", "Ti", "Ti", "Ti", "Ti", "Ti", "Ti", "Ti", "Ti", "Ti", "Ti", "Ti", "Ti", "Ti", "Ti", "Ti", "Ti", "Ti", "Ti", "Ti", "Ti", "Ti", "Ti", "Ti", "Ti", "Ti", "Ti", "Ti", "Ti", "Ti"], "positions_angstrom": [[-4.288, -7.074, 5.59], [-4.288, 4.186, 5.59], [-4.288, -1.444, 5.59], [-7.148, -1.434, 5.5], [-7.148, -7.064, 5.5], [-1.424, -1.434, 5.5], [-8.536, -2.805, 6.243], [-8.536, -8.435, 6.243], [-2.812, -2.805, 6.243], [-5.752, -0.058, 6.238], [-5.752, -5.687, 6.238], [-5.752, 5.572, 6.238], [-5.762, -2.807, 6.262], [-5.762, -8.437, 6.262], [-5.762, 2.823, 6.262], [-8.539, -5.682, 6.24], [-2.816, -0.052, 6.24], [-8.539, -0.052, 6.24], [-7.145, -4.247, 5.604], [-1.422, 1.383, 5.604], [-7.145, 1.383, 5.604], [-10.011, -4.239, 6.772], [-4.288, 1.391, 6.772], [-4.288, -4.239, 6.772], [-5.728, -1.382, 7.83], [-5.728, -7.012, 7.83], [-5.728, 4.248, 7.83], [-8.572, -1.468, 7.829], [-8.572, -7.098, 7.829], [-2.849, -1.468, 7.829], [-9.959, -5.621, 8.526], [-4.236, 0.009, 8.526], [-4.236, -5.621, 8.526], [-7.216, -5.609, 8.553], [-1.493, 0.021, 8.553], [-7.216, 0.021, 8.553], [-4.334, -8.477, 8.55], [-4.334, 2.782, 8.55], [-4.334, -2.847, 8.55], [-7.099, -2.838, 8.59], [-7.099, -8.467, 8.59], [-7.099, 2.792, 8.59], [-5.723, -4.354, 9.42], [-5.723, -9.984, 9.42], [-5.723, 1.276, 9.42], [-8.585, -4.176, 9.421], [-2.862, 1.454, 9.421], [-2.862, -4.176, 9.421], [-7.138, -1.345, 10.273], [-7.128, -7.005, 10.259], [-1.406, -1.372, 10.252], [-4.285, -7.095, 10.228], [-9.987, -7.114, 10.235], [-4.287, -1.464, 10.226], [-5.825, -2.848, 11.025], [-5.832, -8.5, 10.989], [-5.799, 2.786, 11.047], [-8.662, 0.009, 11.11], [-8.605, -5.648, 11.078], [-2.931, -0.007, 11.105], [-8.492, -2.814, 11.102], [-8.472, -8.483, 11.132], [-2.749, -2.82, 11.049], [-5.605, 5.56, 11.055], [-5.609, -0.057, 11.13], [-5.618, -5.682, 11.083], [-10.029, -4.173, 11.832], [-4.274, 1.452, 11.947], [-4.326, -4.146, 11.884], [-7.125, -4.269, 11.957], [-7.135, -9.953, 11.908], [-7.119, 1.35, 11.876], [-8.604, -1.351, 12.701], [-8.518, -7.044, 12.726], [-2.891, -1.413, 12.703], [-5.858, -1.333, 14.462], [-5.785, -7.086, 14.495], [-5.619, 4.233, 14.3], [-7.061, -5.688, 13.47], [-1.351, -0.102, 13.507], [-7.197, 0.045, 13.527], [-10.03, -5.684, 13.324], [-4.358, -0.03, 13.574], [-4.278, -5.576, 13.49], [-7.222, -2.812, 13.505], [-7.087, -8.49, 13.548], [-7.121, 2.894, 13.442], [-4.339, -8.405, 13.317], [-4.275, 2.871, 13.509], [-4.419, -2.649, 13.496], [-8.854, -2.741, 14.939], [-2.768, 1.299, 14.334], [-2.906, -4.101, 14.011], [-5.851, -4.199, 14.54], [-5.573, -9.972, 14.446], [-5.721, 1.53, 14.54], [-8.386, -1.266, 16.077], [-5.583, -2.732, 16.012], [-8.7, 1.599, 15.891], [-10.664, -2.93, 15.91], [-7.942, -4.308, 15.658], [-11.091, 0.009, 16.0], [-10.305, -5.985, 15.888], [-7.566, -7.236, 15.938], [-12.063, -7.991, 15.99], [-9.623, -9.385, 15.93], [-12.796, -4.627, 15.966], [-11.691, -11.102, 16.032], [-8.949, -12.374, 15.906], [-10.18, -1.43, 18.268], [-7.435, -2.79, 18.21], [-10.497, 1.537, 18.289], [-12.398, -3.116, 18.217], [-9.717, -4.414, 18.182], [-7.135, -5.684, 18.173], [-11.938, -6.146, 18.182], [-9.357, -7.488, 18.157], [-14.058, -7.949, 18.247], [-11.415, -9.306, 18.343], [-8.827, -10.57, 18.234], [-7.857, 0.303, 18.305], [-10.947, -12.321, 18.277], [-8.315, -1.407, 20.586], [-5.673, -2.706, 20.586], [-8.755, 1.624, 20.586], [-10.516, -3.14, 20.586], [-7.874, -4.439, 20.586], [-10.956, -0.108, 20.586], [-10.076, -6.171, 20.586], [-7.434, -7.47, 20.586], [-12.277, -7.903, 20.586], [-9.636, -9.202, 20.586], [-12.717, -4.872, 20.586], [-11.837, -10.935, 20.586], [-9.195, -12.234, 20.586], [-9.929, -1.552, 22.899], [-7.288, -2.851, 22.899], [-10.369, 1.48, 22.899], [-12.13, -3.284, 22.899], [-9.489, -4.583, 22.899], [-6.847, -5.882, 22.899], [-11.69, -6.315, 22.899], [-9.049, -7.614, 22.899], [-13.892, -8.048, 22.899], [-11.25, -9.347, 22.899], [-8.608, -10.646, 22.899], [-7.728, 0.181, 22.899], [-10.81, -12.378, 22.899]]}, "work_of_adhesion_is_capped": "The calculated work to part is larger than the metal's own work of cohesion, so the work of adhesion is the latter. The work to part is the interface's, and a margin of under about 0.1 J/m² doesn't settle which would break first.", "notes_on_the_results": {"warnings": ["The ceramic's top, from which the height is taken, is at its highest N, and 0.76 Å above the bare face's. Of the atoms in its outer 1 Å, 8 of 9 N have risen by 0.24 to 0.86 Å, 2 of 12 Mo have risen by 0.14 Å and 2 of 12 Mo have sunk by 0.11 Å. The rest have kept their heights within 0.1 Å.", "Relaxed from where they part, the two sides would give 5.18 J/m². The work to part is less, since a side lies lower when it's relaxed as it was first made.", "By PET-MAD's energies of known phases, these two would react, by 0.97 eV an atom. This is their contact before any new phase has grown."]}, "run_times": ["search of a film's placings with PET-MAD (148 atoms): 117 s on 16 vCPUs (AMD EPYC).", "r²SCAN+rVV10 relaxation of a slab, 5 runs (52 to 148 atoms): 60 to 1,388 s each on 16 vCPUs (Intel Xeon)."]}